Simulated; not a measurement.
{"formula": "Ba3GeS5", "space_group": "Pnma", "property": "the band gap in the modified Becke–Johnson potential, a semilocal stand-in for a hybrid", "method": {"name": "the mBJ potential, starting from the crystal as relaxed in r²SCAN+rVV10", "program": "VASP 6.6.1", "run_in": "mBJ", "in_general": "Tran and Blaha's potential (2009) is made for gaps. It is self-consistent on the ground state's structure and magnetic order, without spin–orbit coupling. In our tests against measured gaps, it erred by 0.2 eV without bias for 29 common s–p semiconductors, where r²SCAN was 0.55 too low. mBJ averaged 0.7 too low for wide-gap insulators, 0.4 for empty d shells and 1.3 for copper(I). Open d shells can be far off. VASP gives the potential and its levels, and our own scripts find the band edges.", "caveats": ["The authors of mBJ fitted its two parameters to the measured band gaps of 23 solids, and this crystal may have been among them."]}, "values": {"band_gap_in_mBJ_in_eV": 2.8, "excess_of_the_least_direct_gap_over_the_band_gap_in_mBJ_in_eV": 0.06}, "structure": {"cell": {"a": 12.001, "b": 9.564, "c": 8.599}, "sites": [["Ba", "4c", 0.0203, 0.25, 0.1128], ["Ba", "8d", 0.182, 0.0179, 0.5761], ["Ge", "4c", 0.4008, 0.25, 0.8054], ["S", "4c", 0.2188, 0.25, 0.8493], ["S", "4c", 0.2657, 0.25, 0.3182], ["S", "4c", 0.4988, 0.25, 0.0201], ["S", "8d", 0.0557, 0.5593, 0.1801]], "relaxed_in": "r²SCAN+rVV10", "starting_structure": "a measured one from the Crystallography Open Database"}, "notes_on_the_results": {"notes": ["Band gap in mBJ, by VASP, on the structure that r²SCAN+rVV10 gave: 2.80 eV, indirect, from Γ to a point near k = (0, 0, 0.42). The least direct gap is 2.87 eV, at a point near k = (0, 0, 0.33). Here k is in the reciprocal axes of the conventional cell.", "The potential's strength c, which follows from the cell's mean of |∇ρ|/ρ, is 1.25. Becke and Johnson's own potential has c = 1.", "Band gap in r²SCAN+rVV10 itself, by our DFT code in the ground state: 2.51 eV, indirect, from Γ to a point near k = (0, 0, 0.42)."]}, "run_times": {"this_calculation": ["VASP, mBJ ground state and band-edge search (36 atoms, 12 k-points): 44 min on 16 vCPUs (Intel Xeon)."]}}